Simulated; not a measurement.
{"material": "amorphous Zr₆₄Si₃₆ oxide", "nominal_atomic_percent": {"O": 66.67, "Si": 12.0, "Zr": 21.33}, "how_its_cells_were_made": "The learned potential PET-MAD-S 1.6 cooled 6 melts of about 100 atoms (starting temperature 3700 to 4100 K) at 82 to 90 K/ps, with its pressure corrected to DFT's, to 45% of their starting temperature, and then to 300 K in a few ps. VASP, in r²SCAN+rVV10 without spin, then relaxed each glass's atoms and volume at 0 K. Springs kept the hot anions from pairing. So fast a quench leaves more disorder than a real glass has, and the composition may really crystallise or unmix.", "cell": "Number 4 of 6. One cell's values scatter about the glass's.", "atoms_in_the_cell": {"O": 66, "Si": 12, "Zr": 21}, "structure": {"method": "A learned potential's quench, last relaxed in r²SCAN+rVV10 by our DFT code.", "cubic_cell_side_angstrom": 10.777, "positions_angstrom": {"O": [[7.88, 1.74, 5.69], [7.49, 8.42, 9.84], [2.78, 8.75, 2.25], [2.45, 2.77, 10.57], [0.7, 4.34, 1.43], [10.1, 8.53, 4.85], [5.3, 0.21, 5.67], [1.15, 4.49, 3.91], [10.28, 0.91, 4.35], [1.76, 1.35, 5.91], [8.27, 2.52, 2.82], [9.8, 3.47, 4.98], [7.26, 4.34, 0.57], [5.71, 2.94, 9.93], [8.87, 5.22, 2.71], [9.55, 1.8, 9.62], [5.76, 6.41, 3.63], [10.47, 8.55, 8.56], [3.48, 1.65, 8.01], [2.17, 0.12, 1.46], [5.47, 5.54, 6.53], [9.41, 10.35, 10.47], [7.38, 4.38, 5.42], [8.63, 3.69, 7.42], [0.11, 10.31, 6.6], [4.8, 2.64, 4.88], [3.57, 5.41, 4.75], [4.59, 4.04, 1.03], [1.33, 10.45, 9.51], [5.52, 7.41, 8.14], [3.13, 6.64, 7.18], [1.93, 7.4, 4.66], [0.12, 6.88, 2.92], [1.46, 10.13, 4.18], [5.65, 10.26, 8.5], [6.13, 1.02, 3.17], [7.66, 7.92, 2.6], [1.2, 6.08, 8.7], [2.17, 3.73, 6.89], [4.01, 10.09, 10.53], [7.63, 1.67, 0.25], [5.83, 6.73, 0.48], [9.91, 4.56, 9.86], [6.75, 1.75, 8.18], [7.62, 9.97, 4.95], [6.28, 4.15, 2.93], [2.76, 3.15, 2.44], [3.63, 5.26, 9.35], [6.93, 4.98, 8.87], [5.06, 8.87, 3.2], [6.17, 9.73, 0.86], [8.67, 0.06, 1.89], [9.09, 6.6, 7.89], [1.05, 7.4, 0.28], [0.83, 1.99, 8.34], [9.42, 7.35, 0.69], [7.62, 7.43, 5.99], [0.27, 9.23, 1.88], [10.27, 2.06, 1.13], [4.55, 1.57, 0.97], [3.22, 7.85, 9.55], [0.0, 6.24, 5.68], [3.71, 0.56, 3.53], [2.84, 5.91, 2.28], [8.53, 10.07, 7.59], [4.78, 7.9, 5.52]], "Si": [[0.69, 0.3, 5.28], [2.08, 2.16, 7.3], [1.61, 9.9, 2.62], [8.5, 3.23, 5.86], [2.75, 6.47, 8.8], [0.3, 7.32, 4.49], [1.95, 4.59, 2.49], [4.72, 6.96, 6.82], [3.47, 2.85, 1.02], [9.14, 1.01, 0.49], [4.94, 1.11, 4.39], [0.03, 7.63, 1.52]], "Zr": [[8.37, 0.73, 3.8], [7.52, 5.65, 7.09], [7.12, 5.88, 2.07], [5.53, 8.64, 9.81], [5.38, 5.06, 10.22], [4.84, 1.19, 9.32], [8.06, 9.06, 0.83], [3.7, 7.25, 3.58], [7.8, 3.13, 9.35], [9.96, 3.67, 2.95], [9.4, 8.42, 6.77], [4.44, 10.37, 1.93], [2.14, 9.24, 10.7], [6.87, 0.23, 6.9], [10.26, 6.66, 9.51], [10.41, 0.02, 8.6], [0.4, 3.08, 10.3], [5.38, 4.49, 4.69], [6.64, 8.3, 4.34], [6.41, 2.7, 1.57], [1.81, 5.27, 5.75]]}}, "density": {"method": "The volume that VASP's r²SCAN+rVV10 gave after the learned potential's quench.", "known_error": "It was 4% from the measured density (root mean square) in 45 oxide glasses and dense films.", "g_per_cm3": 4.39}, "thermal_conductivity": {"method": "Calculated by the harmonic theory of Allen and Feldman, in r²SCAN+rVV10 without spin, by our plane-wave PAW DFT code. That relaxed the cell's atoms again at its volume, to 0.003 eV/Å, and found its force constants by perturbation theory, at 500 eV and Γ. They were interpolated to 4×4×4 wavevectors, with the long-ranged forces of the Born charges. A mode's diffusivity sums its couplings to the others by the heat flux, and we gave that sum's delta function a Gaussian's standard deviation of 1.3 meV, which is four spacings of the lower half of the modes. The modes have Bose–Einstein statistics, and the structure is frozen at every temperature. Anharmonicity, the long free paths of sound waves, any electrons' heat and a film's interfaces are left out.", "known_error": "It usually reads low, and it failed its check on films. For about 55 bulk oxide glasses at room temperature, it gave a median 0.8 of the measured value, and 0.65 to 1.1 for eight in ten. About a quarter of those were measured as diffusivities, which we multiplied by our own heat capacities. For 19 oxide and nitride films the median was 0.8 too, but that range was 0.5 to 1.6, and it predicted the changes between one laboratory's films no better than assuming none. In–Zn and In–Ga–Zn oxides read 0.45 to 0.75, and no oxide of Hf or Zr could be checked. Other temperatures are nearly unchecked, and the cold values can be much lower still, as Si₃N₄'s was at 100 K.", "at_300_k_w_per_m_k": 0.825, "along_x_y_and_z_at_300_k_w_per_m_k": [0.814, 0.815, 0.844], "by_temperature_w_per_m_k": {"100 K": 0.411, "150 K": 0.574, "200 K": 0.687, "250 K": 0.767, "300 K": 0.825, "400 K": 0.899, "500 K": 0.942, "600 K": 0.968}}, "dielectric_response": {"method": "Perturbation theory in r²SCAN+rVV10 by our DFT code, on a shifted 2×2×2 mesh, with the ions' part from the harmonic modes at Γ. One soft mode can dominate that part in a cell.", "known_error": "These weren't themselves checked against measurements. In 356 oxide cells both constants were a median 2% above those of a method in VASP, whose static constant erred by about 25% against measured oxides. That one was 1.6 to 1.8 times too high for five of nine films with much La or Zr, and only 0.4 to 0.6 of the four highest measured constants, those of Nb₂O₅, SrTa₂O₆, LaLuO₃ and a bismuth borate.", "electronic_dielectric_constant": 3.76, "static_dielectric_constant": 15.0, "mean_born_charges_e": {"O": -2.22, "Si": 3.55, "Zr": 4.94}}, "run_times": ["r²SCAN+rVV10 relaxation, perturbation theory with a field and Allen–Feldman sums in our DFT code (99 atoms): 480 s on 16 vCPUs (AMD EPYC)."]}